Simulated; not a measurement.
{"formula": "CuMoO4", "space_group": "P-1", "property": "lattice thermal conductivity", "of": {"temperature_K": 300}, "method": {"name": "the phonons' Boltzmann equation with three-phonon, four-phonon and isotope scattering but none by spins, and wave-like tunnelling between branches, on forces from r²SCAN", "program": "The DFT code, phono3py 4.13 and FourPhonon 1.3, with our own scripts for the force constants", "known_error": "In our test of r²SCAN near 300 K on 44 crystals that are bonded in three dimensions, it lay typically 13% above single crystals' measured values and 50% above polycrystals', and one in ten was off by a factor of 2. None of those was a metal or a magnet, or held hydrogen."}, "notes": ["The conductivity is a mean over directions, for the perfect lattice as it is at 0 K, whether or not that survives to this temperature.", "The force constants were fitted to the forces in 70 randomly displaced supercells, with Born charges found by perturbation theory with PBEsol+U, on the crystal as relaxed in that.", "The forces are those of its antiferromagnetic order at 0 K. Heat that the spins carry is left out, and so is their scattering of phonons. In our test at 300 K, MnF₂, MnO and MnTe, and NiO and Fe₂O₃ with a U, came out at 0.7 to 1.4 times their measured conductivities, but Cr₂O₃ at 3.4 times.", "The strongest bonds set the cubic forces' share, which says little of a loosely held atom.", "The carriers' medians are weighted by the heat that each mode carries, and that of the free path needn't be the product of the other two. These medians follow whichever modes still carry the heat, so more scattering can raise them.", "The carriers' speed along a direction is only its part that way, and the figures that name no direction are of the mean.", "Branches are counted from the lowest at each wavevector.", "The phonons' mesh has 891 wavevectors, and a listed mode's share of the heat is that of all its equivalent wavevectors together. The modes nearest Γ also stand for the longer waves that the mesh misses, so their shares, and those of the lowest frequencies, depend on the mesh.", "Tunnelling between branches is in the conductivity, and is left out of the shares of the heat and of the medians. Tunnelling isn't calculated again for any figure in grains, with one isotope or without four-phonon scattering.", "The grains' walls are taken to scatter every phonon.", "The heat capacity and the diffusivity too are the vibrations' alone.", "Wavevectors q are in the reciprocal axes of the conventional cell.", "The remaining notes are on the crystal's structure and ground state.", "A non-collinear magnetic order, of which none was calculated, may be lower.", "r²SCAN can choose the wrong magnetic order, or give one to a crystal that really has none."], "caution": "The crystal's structure or ground state is in some doubt; see the notes after the results.", "values": {"conductivity_W_per_m_K": 6.5, "conductivity_by_axis_W_per_m_K": {"a": 5.6, "b": 7.9, "c": 5.0}, "principal_conductivities_W_per_m_K": [2.5, 7.5, 9.6], "isotopically_pure_conductivity_W_per_m_K": 6.6, "conductivity_in_100_nm_grains_W_per_m_K": 4.6, "lattice_thermal_diffusivity_mm2_per_s": 2.4, "isochoric_heat_capacity_MJ_per_m3_K": 2.77, "heat_carriers": {"median_free_path_nm": 28, "median_speed_km_per_s": 3.1, "median_lifetime_ps": 8.6, "percent_of_heat_capacity_that_carries_half_the_heat": 0.9}, "heat_carriers_along_the_best_direction": {"median_speed_km_per_s": 2.5, "median_lifetime_ps": 8.8, "percent_of_heat_capacity_that_carries_half_the_heat": 0.58}, "heat_carriers_along_the_worst_direction": {"median_speed_km_per_s": 1.4, "median_lifetime_ps": 9.7, "percent_of_heat_capacity_that_carries_half_the_heat": 0.56}, "frequency_below_which_heat_is_carried_cm-1": {"50%": 66, "90%": 256}, "percent_of_heat_by_frequency_cm-1": {"0 to 50": 33, "50 to 100": 35, "100 to 150": 11, "150 to 200": 7, "200 to 250": 3, "250 to 300": 4, "300 to 350": 2, "over 350": 5}, "percent_of_heat_by_branch": {"1": 19, "2": 25, "3": 27, "4": 2, "5": 4, "6": 4, "7 to 36": 19}, "modes_that_carry_the_most_heat": [{"branch": 3, "at": "q = (1/11, 0, 0)", "equivalent_wavevectors": 2, "frequency_cm-1": 43, "speed_km_per_s": 7.2, "lifetime_ps": 39, "percent_of_heat": 3.8}, {"branch": 3, "at": "q = (0, 0, 1/9)", "equivalent_wavevectors": 2, "frequency_cm-1": 39, "speed_km_per_s": 6.9, "lifetime_ps": 31, "percent_of_heat": 2.8}, {"branch": 3, "at": "q = (0, 1/9, 0)", "equivalent_wavevectors": 2, "frequency_cm-1": 52, "speed_km_per_s": 7.2, "lifetime_ps": 17, "percent_of_heat": 2.2}, {"branch": 2, "at": "q = (1/11, 0, 0)", "equivalent_wavevectors": 2, "frequency_cm-1": 24, "speed_km_per_s": 4.2, "lifetime_ps": 63, "percent_of_heat": 2.1}, {"branch": 3, "at": "q = (0, 1/9, 1/9)", "equivalent_wavevectors": 2, "frequency_cm-1": 60, "speed_km_per_s": 6.7, "lifetime_ps": 22, "percent_of_heat": 1.8}, {"branch": 3, "at": "q = (1/11, 1/9, 0)", "equivalent_wavevectors": 2, "frequency_cm-1": 55, "speed_km_per_s": 6.3, "lifetime_ps": 19, "percent_of_heat": 1.4}, {"branch": 3, "at": "q = (1/11, 0, 1/9)", "equivalent_wavevectors": 2, "frequency_cm-1": 36, "speed_km_per_s": 6.3, "lifetime_ps": 18, "percent_of_heat": 1.4}, {"branch": 2, "at": "q = (0, 1/9, 0)", "equivalent_wavevectors": 2, "frequency_cm-1": 27, "speed_km_per_s": 3.6, "lifetime_ps": 41, "percent_of_heat": 1.3}], "heat_capacity_weighted_anharmonic_linewidth_percent_of_frequency": 2.0, "cubic_forces_at_classical_thermal_displacements_percent_of_harmonic": 15, "four_phonon_percent_of_heat_carrying_phonons_scattering": 14, "tunnelling_percent_of_conductivity": 6}, "structure": {"cell": {"a": 4.743, "b": 4.86, "c": 5.881, "alpha": 88.53, "beta": 80.57, "gamma": 86.95}, "sites": [["Cu", "2i", 0.011, 0.2476, 0.3465], ["Mo", "2i", 0.464, 0.2565, 0.8247], ["O", "2i", 0.2337, 0.9027, 0.3795], ["O", "2i", 0.2482, 0.4317, 0.6466], ["O", "2i", 0.2807, 0.9543, 0.9085], ["O", "2i", 0.2885, 0.4261, 0.1225]], "relaxed_in": "r²SCAN", "starting_structure": "a measured one from the Crystallography Open Database"}, "ground_state": {"method": "r²SCAN", "program": "dft", "energy_above_hull_meV_per_atom": 0, "magnetic_order": "antiferromagnetic"}, "notes_on_the_results": {"notes": ["The direction of the lowest principal value lies 44° from a.", "The conductivity would be 20% higher without four-phonon scattering, and 1% lower in the relaxation-time approximation.", "Our own correction for the longest sound waves, which phono3py's mesh samples poorly, gives 13% of the conductivity.", "A separate calculation of its harmonic spectrum, by frozen waves, found no imaginary mode at its own wavevectors.", "The remaining notes are on the crystal's structure and ground state.", "Without a U, the gap in r²SCAN of a compound with moments on an open d shell can be several times too narrow."]}, "run_times": {"this_property": ["Drawing of randomly displaced supercells: 3 s on 4 vCPUs (Intel Xeon).", "r²SCAN single point, 74 runs (spin-polarised): from 71 s (72 atoms, 2×2×2 k-mesh) to 11 min (120 atoms, 9 k-points) on 16 vCPUs, summing to 5.2 h.", "PBEsol+U single point, 4 runs (24 atoms, spin-polarised): from 9 s (24 k-points, light settings) to 15 s (36 k-points) on 4 vCPUs (AMD EPYC), summing to 47 s.", "PBEsol+U single point (24 atoms, 160 k-points, spin-polarised): 18 s on 16 vCPUs (AMD EPYC).", "PBEsol+U search for the lowest filling of the orbitals, 2 runs (24 atoms, 12 k-points, spin-polarised, light settings): 6 to 14 s each on 4 vCPUs (AMD EPYC).", "PBEsol+U relaxation (24 atoms, 36 k-points, spin-polarised, 11 steps): 49 s on 16 vCPUs (AMD EPYC).", "PBEsol+U single point with band energies, 2 runs (24 atoms, 160 k-points, spin-polarised): 19 s (bands at 38 k-points) and 32 s (bands at 155 k-points) on 16 vCPUs (AMD EPYC).", "PBEsol+U DFPT permittivity and Born charges with their ground state (24 atoms, 60 k-points, 144-point k-mesh for the field's response in a reduced basis, spin-polarised): 8.3 min on 16 vCPUs (Intel Xeon).", "phono3py and FourPhonon, phonon Boltzmann transport with three-phonon scattering and randomly sampled four-phonon processes, after a fit of force constants to given forces (12 atoms, 891 three-phonon q-points): 9.9 min on 16 vCPUs (Intel Xeon).", "Together these used 89 vCPU-hours."]}}